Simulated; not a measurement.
{"step": "RhCl(CO)* → RhCl* + CO*", "covered_by": "Cl*, 3 in the cell, or 3.0 a nm²", "face": "Rh(111)", "about": "Part of a network of reactions for the thermal atomic layer deposition of Rh on itself. The slab was cut from the crystal at rev-vdW-DF2's lattice (a = 3.811 Å), and is 6.6 Å thick, with its lowest 50% of atoms held. In rev-vdW-DF2's tests of this slab with Cl, CO and an adatom, a finer k-mesh than the energies' moved an energy of adsorption by up to 0.01 eV (0.6%), a wider cell (where the site was the same) by 0.04 eV (2.1%), and more held layers by 0.06 eV (3.0%), where the percentages are of those energies' mean size. The clean slab has no moment in rev-vdW-DF2, but r²SCAN+rVV10 has a magnetic state that is 3 meV an atom lower, which isn't used.", "method": "Plane-wave PAW DFT in our DFT code. rev-vdW-DF2 made the structures and vibrations, from starts that learned potentials proposed, and r²SCAN+rVV10, optB88-vdW and RPBE are single points on those structures. optB88-vdW is close kin to rev-vdW-DF2, so their agreement shows little. RPBE has no dispersion, so it binds large fragments too weakly, to the slab and to each other. A star marks what is adsorbed. Energies are electronic, with no zero-point energy unless they say so. PET-MAD ran with D3 dispersion. The slab is Rh64, with its lowest 32 atoms held, in a cell of 1.01 nm² by 22.5 Å, with a dipole correction. Its k-mesh is 2×2 shifted for structures and 3×3 shifted for energies, which are extrapolated from a Gaussian smearing of 0.2 eV. Each energy had a search for lower electronic states. rev-vdW-DF2's also tested for a magnet, and the other methods have spin only where it found one. In a bond or a structure the slab's atoms are marked (s) and the layer's (l), and z is from the slab's highest atom under the layer alone. Atoms count as bonded within 1.22 times the sum of their covalent radii plus 0.1 Å, and hollows of different stacking aren't told apart. Wavenumbers are with the slab held still, so by the reduced mass the stretch of a bond to one of its atoms is too low, by up to about half where that atom is much the lighter. The layer is held still too, so the stretch of a heavy atom's bond to one of its light atoms can be several times too low. The layer's copies are spectators, and whatever the equation names is added to them. Every structure has that same count, which stay whole on the slab but are arranged anew, and its energy is taken against the layer alone, as its own search arranged it, which needn't be the lowest way. What is added can squeeze the spectators into the rest of a small cell, which can cost more than on a wide face at this coverage. Only a metal atom that is added, bare or in a complex, may bond to spectators, and not if one of its ligands is their like. Any other bond to one counts as another species, and so as another step. Whether such a layer would form, or last at a process's temperature, isn't tested here. Each reactant and product is at its lowest found, in a cell of its own with the whole layer.", "the_layer_alone_in_rev-vdW-DF2": {"copies_by_their_bonds": {"Cl to 3 Rh": 3}}, "search": "The learned potential PET-MAD began 18 scans and 40 guesses with the bonds half made, tried tops in 64 further arrangements of the spectators, and refined the lowest. DFT tried 3 of its lowest paths, and a lower one may exist. Moves between sites, of the spectators too, are taken to be faster than the step.", "known_errors": ["Against 15 barriers of small molecules on Ru, Rh, Ir and NiAl, derived from measurements (three are those of functionals that match molecular beams, one of them RPBE), the mean absolute error was 0.41 eV (46% of the mean size) in rev-vdW-DF2, 0.50 (55%) in r²SCAN+rVV10, 0.35 (39%) in optB88-vdW and 0.16 (18%) in RPBE. On average rev-vdW-DF2 put the 7 from the gas 0.56 eV (77%) too low, the 5 splittings on the surface 0.29 eV (31%) too low and the 3 recombinations 0.28 eV (22%) too high. In rev-vdW-DF2, 29 differences between them of over 0.2 eV (0.87 on average) were 58% off, and 86% had the right sign. So rev-vdW-DF2 missed our pass mark (0.2 eV and 25%, with differences under 50% off and 85% right in sign). RPBE met it. Trends between faces are barely tested. No measured case had a halogen, a precursor or a large ligand, or was on Mo or a silicide.", "In all 26 whole reactions that were checked against tabulated enthalpies (of metal halides, carbonyls and RuO₄), all four methods put the way from the gaseous precursor to the film too far uphill, by a mean 1.6 to 1.9 eV a molecule (47% to 57% of the mean size). Their spread doesn't show this error, and how it's shared among the steps is unknown.", "That check is of clean faces. Among spectators only two values were checked, water's binding among O on Ru and CO's barrier to burning among O on Rh (with 0.44 of a layer, against the measured 0.5), and the mean absolute error was 0.18 eV (20% of the mean size) in rev-vdW-DF2, 0.33 (37%) in r²SCAN+rVV10, 0.18 (21%) in optB88-vdW and 0.27 (30%) in RPBE. These are too few for a pass.", "A lower arrangement may exist. A fragment that is no step's reactant has seldom had such a start.", "Of 161 random states and tops on covered faces, a search twice as long from another seed found one lower by over 0.1 eV for 29 (18%), by 1.12 eV at most, and only a higher one for 25. It found one for 1 of the 2 that had none.", "In 14 random cases with no spin in the narrower cells, VASP's r²SCAN+rVV10 gave the saddles' heights over their two ends within 0.008 eV of this program's on average (1.0% of their mean size), and 0.04 eV at worst."], "outcome": "The top is a saddle that was converged on DFT's forces, with a negative curvature along its mode. DFT relaxations from its two sides gave the structures before and after it. Those could stop at 0.05 eV/Å, so either may be a shelf and no true minimum.", "top_above_the_reactants_eV": {"covered": {"rev-vdW-DF2": 0.72, "r²SCAN+rVV10": 0.75, "optB88-vdW": 0.76, "RPBE": 0.84, "range": "0.12 eV, 16% of their mean size (0.04 eV without RPBE)"}, "clean": {"rev-vdW-DF2": 0.49, "r²SCAN+rVV10": 0.51, "optB88-vdW": 0.53, "RPBE": 0.63}}, "top_above_the_products_eV": {"covered": {"rev-vdW-DF2": 0.19, "r²SCAN+rVV10": 0.17, "optB88-vdW": 0.21, "RPBE": 0.31, "range": "0.14 eV, 64% of their mean size (0.04 eV without RPBE)"}, "clean": {"rev-vdW-DF2": 0.02, "r²SCAN+rVV10": 0.0, "optB88-vdW": 0.03, "RPBE": 0.08}}, "reaction_energy_eV": {"covered": {"rev-vdW-DF2": 0.52, "r²SCAN+rVV10": 0.58, "optB88-vdW": 0.55, "RPBE": 0.52, "range": "0.06 eV, 11% of their mean size (0.06 eV without RPBE)", "signs": "agree"}, "clean": {"rev-vdW-DF2": 0.47, "r²SCAN+rVV10": 0.51, "optB88-vdW": 0.5, "RPBE": 0.54}}, "rise_of_the_top_from_the_clean_face_eV": {"rev-vdW-DF2": 0.24, "r²SCAN+rVV10": 0.27, "optB88-vdW": 0.22, "RPBE": 0.36, "range": "0.14 eV, 51% of their mean size (0.05 eV without RPBE)", "signs": "agree"}, "rates": {"about": "By transition-state theory, at kT/h over the highest in free energy of the top and the two sides, with no tunnelling, diffusion or count of equivalent paths. Where two fragments meet, a constant is per site, and is to be multiplied by both coverages. The adsorbate's atoms vibrate harmonically on a rigid slab, with imaginary modes and those under 50 cm⁻¹ raised to that, which understates the entropy of what is loosely bound. They leave out the layer's own vibrations and the entropy of its arrangements.", "°C": [200, 300, 400], "forward": {"rev-vdW-DF2_zero_point_change_to_the_top_eV": -0.02, "rev-vdW-DF2_prefactor_over_the_top_at_300_°C_per_s": "2.3e+12", "log10_rate_constant_per_s": {"rev-vdW-DF2": [5.0, 6.3, 7.2], "r²SCAN+rVV10": [4.6, 5.9, 6.9], "optB88-vdW": [4.5, 5.9, 6.8], "RPBE": [3.7, 5.2, 6.3], "range": [1.3, 1.1, 0.9], "range_without_RPBE": [0.5, 0.4, 0.4]}}, "backward": {"rev-vdW-DF2_zero_point_change_to_the_top_eV": 0.0, "rev-vdW-DF2_prefactor_over_the_top_at_300_°C_per_s": "1.3e+12", "log10_rate_constant_per_s": {"rev-vdW-DF2": [10.0, 10.4, 10.6], "r²SCAN+rVV10": [10.2, 10.6, 10.8], "optB88-vdW": [9.9, 10.3, 10.5], "RPBE": [8.7, 9.3, 9.7], "range": [1.5, 1.3, 1.1], "range_without_RPBE": [0.3, 0.3, 0.3]}}}, "in_rev-vdW-DF2": {"apart": {"RhCl(CO)*": "Rh to 3 Rh; C to 1 Rh; Cl to 1 Rh", "RhCl*": "Rh to 3 Rh; Cl to 1 Rh", "CO*": "C to 3 Rh"}, "along_the_path": {"before": {"eV_against_the_top_on_the_structures_mesh": -0.13, "parting_Rh1–O3_Å": 2.19, "bonded": "Rh to 3 Rh; C to 3 Rh; Cl to 1 Rh"}, "top": {"eV_against_the_top_on_the_structures_mesh": 0.0, "parting_Rh1–O3_Å": 2.99, "bonded": "Rh to 3 Rh; C to 3 Rh; Cl to 1 Rh"}, "after": {"eV_against_the_top_on_the_structures_mesh": 0.0, "parting_Rh1–O3_Å": 3.05, "bonded": "Rh to 3 Rh; C to 3 Rh; Cl to 1 Rh"}}, "at_the_top": {"bonds_to_the_slab_Å": {"Rh1–Rh(s)": [2.54, 2.54, 2.61], "C2–Rh(s)": [2.02, 2.1, 2.1], "Cl4–Rh(s)": [2.42]}, "own_bonds_Å": {"C2–O3": 1.2, "Rh1–Cl4": 2.28}, "bader_charge_e": -0.48, "bader_charges_e": {"Rh1": 0.25, "C2": 0.71, "O3": -1.08, "Cl4": -0.36}, "work_function_eV": {"the_layer_alone": 5.26, "with_it": 5.35}, "wavenumbers_cm-1": "41 67 96 128 155 172 183 279 317 372 428 1665", "to_the_nearest_spectators_Å": ["Cl4–Cl(l) 3.46", "Cl4–Cl(l) 3.46", "Rh1–Cl(l) 5.40"], "structure_Å": "Rh1 0.00 0.00 2.03; C2 -2.66 1.54 1.43; O3 -2.54 1.47 2.62; Cl4 1.95 -1.13 2.37; Rh(s) -0.16 -1.48 -0.02; Rh(s) -1.43 0.82 0.01; Rh(s) 1.21 0.88 -0.02; Rh(s) -2.80 3.15 0.10; Rh(s) -4.13 0.85 0.10; Rh(s) 2.53 -1.46 0.05; Cl(l) 2.57 -4.49 1.87; Cl(l) 5.17 0.02 1.87; Cl(l) 2.56 4.75 1.85"}}, "doubts": ["Some of these results are doubtful; see the notes after them."], "notes_on_the_results": {"doubts": ["On a rigid slab the saddle has no imaginary mode, so its lowest one is left out of the rates."]}, "run_times": ["a search for a fragment's layers with the learned potential PET-MAD (80 atoms): 1,320 s on 16 vCPUs (AMD EPYC).", "anneals by molecular dynamics, and relaxations with a learned potential, and not DFT (67 atoms): 103 s on one shared H100.", "relaxations with a learned potential, and not DFT (67 atoms): 1 s on one shared H100.", "rev-vdW-DF2 relaxation of a slab in our DFT code, 4 runs (67 atoms): 30 to 43 s each on 16 vCPUs (AMD EPYC).", "rev-vdW-DF2 single point on a slab in our DFT code, with a search for lower electronic states, 3 runs (67 to 71 atoms): 23 to 987 s each on 16 vCPUs (AMD EPYC, Intel Xeon).", "a search for a fragment's poses with the learned potential PET-MAD (68 atoms): 409 s on 16 vCPUs (AMD EPYC).", "a search for a step's saddles with the learned potential PET-MAD, 2 runs (68 to 71 atoms): 589 to 937 s each on 16 vCPUs (AMD EPYC, Intel Xeon).", "a search for a fragment's poses among spectators with the learned potential PET-MAD (71 atoms): 283 s on 16 vCPUs (Intel Xeon).", "rev-vdW-DF2 search for a saddle and its ends in our DFT code, with the learned potential PET-MAD choosing the steps (71 atoms): 866 s on 16 vCPUs (Intel Xeon).", "r²SCAN+rVV10 single point on a slab in our DFT code, with a search for lower electronic states, 2 runs (67 to 71 atoms): 122 to 356 s each on 16 vCPUs (AMD EPYC, Intel Xeon).", "optB88-vdW single point on a slab in our DFT code, with a search for lower electronic states, 2 runs (67 to 71 atoms): 47 to 76 s each on 16 vCPUs (AMD EPYC, Intel Xeon).", "RPBE single point on a slab in our DFT code, with a search for lower electronic states, 2 runs (67 to 71 atoms): 31 to 79 s each on 16 vCPUs (AMD EPYC, Intel Xeon).", "rev-vdW-DF2 force constants of an adsorbate by finite differences in our DFT code (71 atoms): 656 s on 16 vCPUs (AMD EPYC)."]}